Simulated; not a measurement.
{"formula": "Cu3MnTe2S2", "space_group": "Cmm2", "property": "relaxed structure and formation energy", "method": {"name": "r²SCAN", "program": "dft", "known_error": "On magnetic metals in our tests, it missed measured formation enthalpies by 0.08 eV per atom and volumes by 2% on average. Its competing phases and elements may have used any of our builds. Put on one zero, their energies agreed within 0.13 meV per atom in nine of ten, but about one magnetic run in fifty ended in another state."}, "notes": ["A learned potential took the relaxation's first steps, and DFT finished it. No distortion of lower symmetry was looked for, except any that an order of spins or orbitals brings, so the crystal may be unstable against one.", "The values with spin–orbit coupling rest on a further run, with no atom moved and the spins started along c. All the others leave it out.", "The hull is built from a list of measured and predicted phases of these elements, in the same method. Most of those were relaxed by a learned potential and then loosely by DFT, which in a few left the potential's cell as it was.", "In our tests the cohesive energies of 22 transition metals missed by 0.4 eV per atom on average, and a compound carries its elements' errors in proportion.", "The states at the Fermi level are averaged over about 0.1 eV.", "A label such as Cu1 counts that element's sites, in the structure's order.", "Our list of phases has no other structure of this formula, so none was compared.", "Without a U, r²SCAN can turn an insulating sulfide or selenide with moments into a metal, as r²SCAN did GaV₄S₈ in our tests, though most such metals had no gap in HSE06 either.", "r²SCAN can give a metal moments that are too large, or that the real one lacks, and can choose the wrong order."], "structure": {"cell": {"a": 7.793, "b": 8.172, "c": 5.597}, "sites": [["Cu", "2a", 0, 0, 0], ["Cu", "4c", 0.25, 0.25, 0.4546], ["Mn", "2a", 0, 0, 0.4834], ["Te", "4d", 0.2728, 0, 0.7405], ["S", "4e", 0, 0.2211, 0.2511]], "relaxed_in": "r²SCAN", "before_relaxation": {"source": "a calculated one, made by putting other elements into a structure from the Materials Project or the Crystallography Open Database and relaxing it with the learned potential PET-OMat", "space_group": "Cmm2", "cell": {"a": 7.748, "b": 8.307, "c": 5.707}, "sites": [["Cu", "2a", 0, 0, 0], ["Cu", "4c", 0.25, 0.25, 0.4584], ["Mn", "2a", 0, 0, 0.4741], ["Te", "4d", 0.2686, 0, 0.7333], ["S", "4e", 0, 0.216, 0.2523]]}}, "values": {"formation_energy_eV_per_atom": -0.324, "energy_above_hull_meV_per_atom": 76, "cohesive_energy_eV_per_atom": 3.49, "band_gap_eV": 0.0, "states_at_fermi_level_per_eV_per_atom": 0.37, "unenhanced_sommerfeld_coefficient_mJ_per_K2_per_mol_of_atoms": 0.87, "density_g_per_cm3": 5.26, "volume_Å3_per_atom": 22.28, "magnetic_order": "ferromagnetic", "kind_of_order_is_decided_in_this_method": true, "net_moment_μB_per_formula_unit": 2.06, "formation_energy_with_spin_orbit_eV_per_atom": -0.322, "band_gap_with_spin_orbit_eV": 0.0, "states_at_fermi_level_with_spin_orbit_per_eV_per_atom": 0.37, "dimensions_of_bonding": 3, "is_polar": true, "nearest_neighbours_Å": {"Mn–S": 2.23, "Cu–S": 2.27, "Mn–Te": 2.57}, "neighbours": {"Cu1": "2 S at 2.29 Å (104° apart), 2 Te at 2.58 Å and 2 Mn at 2.71 and 2.89 Å [CuS₂Te₂ tetrahedron, angles 104 to 111°]", "Cu2": "2 S at 2.27 Å (120° apart), 2 Te at 2.60 Å and 2 Mn at 2.83 Å [CuS₂Te₂ tetrahedron, angles 104 to 120°]", "Mn": "2 S at 2.23 Å (109° apart), 2 Te at 2.57 Å and 6 Cu (1 at 2.71, 4 at 2.83 and 1 at 2.89 Å) [MnS₂Te₂ tetrahedron]", "Te": "1 Mn at 2.57 Å and 3 Cu (1 at 2.58 and 2 at 2.60 Å)", "S": "1 Mn at 2.23 Å and 3 Cu (2 at 2.27 and 1 at 2.29 Å)"}, "shortest_distances_of_other_pairs_Å": {"Cu–Cu": 3.8}, "lowest_mixture_of_other_formulas": [{"formula": "CuTe", "space_group": "C2/m", "share_of_atoms": 0.5, "formation_energy_eV_per_atom": -0.091, "structure_is_from": "our own calculations"}, {"formula": "CuMn2S4", "space_group": "Fd-3m", "share_of_atoms": 0.219, "formation_energy_eV_per_atom": -0.788, "structure_is_by_analogy": true}, {"formula": "Cu3S2", "space_group": "P-42_1m", "share_of_atoms": 0.156, "formation_energy_eV_per_atom": -0.267, "structure_is_by_analogy": true}, {"formula": "MnS", "space_group": "F-43m", "share_of_atoms": 0.125, "formation_energy_eV_per_atom": -1.12, "structure_is_from": "the Materials Project"}], "energy_above_that_mixture_meV_per_atom": 76}, "notes_on_the_results": {"notes": ["Through its 2 Te and 2 S, each Cu shares edges with 2 Mn, and corners with 8 Cu (Cu–S/Te–Cu 104 to 118°). Through its 2 Te and 2 S, Mn shares edges with 6 Cu.", "The formation energy is relative to fcc Cu, antiferromagnetic δ-Mn (lower in r²SCAN than its usual form), trigonal Te and orthorhombic S₈.", "The CuTe in the mixture lies 12 meV per atom below a measured form, which is in space group Pmmn (COD 1526237).", "The MnS in the mixture lies 45 meV per atom below its usual form, which is in space group Fm-3m (COD 9008675)."]}, "run_times": {"relaxation_and_ground_state": ["r²SCAN single point, 4 runs (8 atoms): from 13 s (48 k-points, spin-polarised) to 32 s (250 k-points, spin-polarised, light settings) on 4 vCPUs, summing to 91 s.", "r²SCAN single point, 10 runs (spin-polarised): from 15 s (16 atoms, 128 k-points, light settings) to 98 s (32 atoms, 144 k-points) on 16 vCPUs, summing to 5.0 min.", "r²SCAN relaxation, 3 runs (spin-polarised): from 20 s (8 atoms, 200 k-points, 6 steps) to 53 s (32 atoms, 50 k-points, 4 steps) on 16 vCPUs (AMD EPYC), summing to 97 s.", "r²SCAN single point with band energies, 2 runs (8 atoms, 576 k-points, spin-polarised): 21 s (bands at 8 k-points) and 37 s (bands at 197 k-points) on 16 vCPUs (AMD EPYC).", "r²SCAN single point with density of states (8 atoms, 108 k-points, 864-point k-mesh for the density of states, spin-polarised): 12 s on 16 vCPUs (AMD EPYC).", "r²SCAN+SOC single point with density of states (8 atoms, 108 k-points, 864-point k-mesh for the density of states): 44 s on 16 vCPUs (AMD EPYC).", "Together these used 2.4 vCPU-hours."]}}